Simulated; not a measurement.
{"step": "Ge–H–Ge → Ge–Ge + H on a nearby anion, in a cell of charge +1", "site": "one of the stack's own Ge–Ge bonds", "place": "1.1 Å into the Ge from interface 1, Ge(001) under GeO₂", "stack": "GeO₂ on Ge(001)", "series": ["the reactions of one bond (at Ge89–Ge96, one of the stack's own Ge–Ge bonds) in a stack of GeO₂ on Ge(001), by the reagent"], "model": "The clean cell has 193 atoms and is 11.4 × 11.4 Å in the plane. It repeats 18 Å of Ge and 11 Å of amorphous GeO₂, with no vacuum. In the plane the Ge has r²SCAN's lattice constant (a = 5.677 Å). The film is one small, fully bonded network of about 3.6 g/cm³, which stands in for the glass. The channel's atoms with one, two and three bonds to O number 4, 4 and 0 at interface 1, and 1, 4 and 3 at interface 2. The cell is one of 48 networks that were annealed by switching bonds under a model of springs, with six H atoms on chosen sorts of site. The learned potential PET-MAD relaxed the lowest, and r²SCAN chose among eight for a low energy, a clean gap, a small field in the channel and a usual density. The cell was aged until 47 anneals and pushes with PET-MAD proposed nothing that r²SCAN put 0.01 eV lower. r²SCAN then relaxed its atoms and its period. A real interface has many local structures, and this is only one.", "method": "Plane-wave PAW DFT in our DFT code, with waves that fade out about a cutoff of 510 eV and end at 561, the one k-point (¼, ¼, ¼) and 0.01 eV of Gaussian smearing. A model of springs sketched routes for this step, with its possible partners and the sides from which they meet. A learned potential followed those, and proposed 3 routes. The meta-GGA r²SCAN took a single point at each one's top, and relaxed the ends of each, with all atoms free in a fixed lattice. It ran a climbing-image nudged elastic band of five inner images on 1 of them. The screened hybrid HSE06 then relaxed that route's ends and band again. The values in the double range-separated hybrid HISS are single points on HSE06's structures. A charge's periodic images are removed by this study's own solution of Komsa and Pasquarello's model for layered dielectrics. A band edge is the bulk's in the same functional, lined up by the potential in its layer. Every functional's start, top and end were solved with a search for lower electronic states. This is one step at one site of one model, and another mechanism can be lower. The energies have no vibrations, tunnelling or temperature.", "known_errors": "Against 10 measured activation energies of H₂'s reaction with dangling bonds and of the H's loss, with zero-point terms, HSE06 was 0.35 eV off on average (16% of their size). That missed our marks, but beat predicting no change between like cases. The others' mean misses were: HISS 0.36 eV (17%), r²SCAN 0.39 eV (18%). At the Si and Ge of a channel, its barriers counted from H₂ in the gas were on average 0.33 eV too low (21%), and its energies to free an H atom 0.48 eV too high (18%). Some of the measured barriers count from H₂ dissolved in the oxide, which could move that first error by 0.1 eV (6%) either way. Those are all in Si, SiGe, SiC or SiO₂, and no other material's, passivant's or step's energy was checked. In 162 cases drawn at random, a wider search from another seed found a top over 0.1 eV lower in r²SCAN for 11, by up to 1.05 eV (65% of its barrier). In 124 cases, VASP's r²SCAN barrier on the same structures differed by 0.01 eV on average (0.9%).", "notes": ["In HSE06 the path passes a well of at least 0.77 eV, so it is more than one step, and only one of its tops was climbed.", "In r²SCAN the path passes a well of at least 0.81 eV, so it is more than one step, and only one of its tops was climbed.", "In r²SCAN another route's end, with the products placed otherwise, lies 0.43 eV under this one's, so the barrier from there is that much higher.", "An H lies between its bonds at only one of HSE06's and r²SCAN's tops. So r²SCAN's zero-point terms may not suit the hybrids' barriers, and neither the hybrids' rates nor an isotope ratio is given."], "conventions": "The reaction energy is the end's less the start's. Each is this route's own local minimum, with the reactants or the products side by side, and their lowest form can lie well under it. Atoms keep their numbers in the clean stack, but for added ones and the site's own H, which follow those, and z runs across the layers. Each near atom is given in one periodic image, so a bond may cross the cell's edge. An IAO charge is an atom's charge in our DFT code's intrinsic atomic orbitals. This thin cell's gap is wider than the bulk's, so it can hold a carrier on atoms that it would leave in a thick layer.", "bonds_in_HSE06": {"broken": ["Ge89–H194", "Ge96–H194"], "formed": ["Ge89–Ge96", "O156–H194"]}, "barrier_eV": {"HSE06": 1.07, "HISS": 1.29, "r²SCAN": 1.06}, "reverse_barrier_eV": {"HSE06": 1.47, "HISS": 1.62, "r²SCAN": 1.36}, "reaction_energy_eV": {"HSE06": -0.4, "HISS": -0.33, "r²SCAN": -0.3}, "agreement_of_the_functionals": {"spread_of_the_barrier": "0.23 eV, or 21% of HSE06's barrier", "all_give_the_reaction_energy_one_sign": true}, "paths": {"HSE06": {"distance_along_it_angstrom": [0.0, 1.65, 3.07, 4.88, 6.51, 8.22, 10.25], "uncorrected_energy_eV": [0.0, 1.1, 0.58, 0.17, 0.94, -0.24, -0.45], "lengths_angstrom": {"Ge89–Ge96": [3.38, 2.6, 2.51, 2.5, 2.5, 2.5, 2.5], "Ge89–H194": [1.71, 2.4, 3.59, 4.37, 3.97, 4.68, 5.57], "Ge96–H194": [1.7, 1.6, 1.89, 3.27, 2.86, 3.62, 4.73], "O156–H194": [3.75, 2.59, 2.49, 2.96, 1.29, 0.97, 1.0]}}, "r²SCAN": {"distance_along_it_angstrom": [0.0, 1.91, 3.32, 5.18, 6.73, 8.9, 10.54], "uncorrected_energy_eV": [0.0, 0.97, 0.42, 0.17, 1.04, -0.19, -0.35], "lengths_angstrom": {"Ge89–Ge96": [3.38, 2.52, 2.5, 2.5, 2.5, 2.5, 2.5], "Ge89–H194": [1.7, 2.62, 3.49, 4.35, 4.0, 5.0, 5.55], "Ge96–H194": [1.7, 1.59, 1.74, 3.23, 2.86, 3.93, 4.7], "O156–H194": [3.72, 2.44, 2.65, 2.91, 1.47, 0.98, 1.01]}}}, "hydrogen's_vibrations_in_r²SCAN": {"moving_atoms_with_all_others_held": ["H194"], "harmonic_modes_per_cm": {"start": [552, 779, 1674], "top": ["1137i", 764, 918], "end": [852, 1202, 2819]}, "zero_point_energy_to_add_eV": {"barrier": {"H": -0.082, "D": -0.058}, "reverse_barrier": {"H": -0.198, "D": -0.14}, "reaction_energy": {"H": 0.116, "D": 0.082}}}, "rates": {"about": "Estimates as (kT/h) exp(−barrier/kT), with any zero-point term above, and with no entropy or tunnelling. They are for atoms that already lie as at that end, so the supply of a reactant isn't in them. A barrier under 0.15 eV has none, nor has a path with no top between its ends, or an end that is held or that lies over a dip. The isotope ratio is from the harmonic partition functions of the modes above. An error of 0.1 eV is a factor of 18 at 125 °C, and of 6 at 400 °C.", "forward at 125 °C": {"log10_per_second": {"r²SCAN": 0.5}}, "forward at 400 °C": {"log10_per_second": {"r²SCAN": 5.8}}, "reverse at 125 °C": {"log10_per_second": {"r²SCAN": -1.8}}, "reverse at 400 °C": {"log10_per_second": {"r²SCAN": 4.4}}}, "electrons_in_HSE06": {"gap of Ge, eV": 0.67, "start": {"iao_charges": {"H194": -0.15, "Ge89": 0.68, "Ge96": 0.66, "O156": -0.85}}, "top": {"iao_charges": {"H194": 0.01, "Ge89": 0.53, "Ge96": 0.42, "O156": -0.85}, "localised orbitals over the valence edge of Ge": [{"eV": 0.31, "spin": "both", "filling": 0.0, "largest_shares": {"H194": 0.13, "Ge87": 0.12, "Ge88": 0.1, "Ge89": 0.07}}]}, "end": {"iao_charges": {"H194": 0.41, "Ge89": 0.46, "Ge96": 0.43, "O156": -0.74}}}, "ends_in_HSE06": {"start": [{"atom": "H194", "bonds_angstrom": {"Ge96": 1.704, "Ge89": 1.706}, "bond_angles_degrees": [165.8]}, {"atom": "Ge89", "bonds_angstrom": {"H194": 1.706, "O192": 1.751, "Ge86": 2.41, "Ge83": 2.462}, "bond_angles_degrees": [89.3, 95.2, 101.1, 105.2, 118.8, 133.6]}, {"atom": "Ge96", "bonds_angstrom": {"H194": 1.704, "O150": 1.747, "Ge87": 2.405, "Ge88": 2.426}, "bond_angles_degrees": [94.5, 97.0, 97.3, 104.5, 123.6, 128.4]}, {"atom": "O156", "bonds_angstrom": {"Ge122": 1.757, "Ge126": 1.771}, "bond_angles_degrees": [124.8]}], "end": [{"atom": "H194", "bonds_angstrom": {"O156": 1.004}}, {"atom": "Ge89", "bonds_angstrom": {"O192": 1.8, "Ge86": 2.423, "Ge83": 2.468, "Ge96": 2.503}, "bond_angles_degrees": [99.5, 102.4, 107.0, 107.1, 111.4, 128.2]}, {"atom": "Ge96", "bonds_angstrom": {"O150": 1.795, "Ge87": 2.426, "Ge88": 2.434, "Ge89": 2.503}, "bond_angles_degrees": [102.8, 105.9, 106.0, 111.5, 114.3, 115.4]}, {"atom": "O156", "bonds_angstrom": {"H194": 1.004, "Ge122": 1.886, "Ge126": 1.917}, "bond_angles_degrees": [105.9, 113.1, 125.7]}]}, "near_atoms_in_HSE06_angstrom": {"start": {"H194": [-0.59, 1.27, -0.56], "Ge96": [-1.82, 0.1, -0.48], "Ge88": [-0.48, -1.67, -1.46], "Ge89": [0.5, 2.55, -0.25], "O156": [0.0, -1.05, 2.33], "O150": [-2.24, 0.33, 1.2], "Ge83": [2.31, 1.21, -1.26], "Ge75": [0.88, -0.13, -2.83], "Ge122": [-1.47, -0.16, 2.69], "Ge126": [1.63, -0.55, 2.82], "O192": [0.08, 2.96, 1.39], "H99": [1.27, -2.88, 1.25], "O145": [2.77, -1.12, 1.61], "Ge91": [0.68, -3.31, -0.07], "O141": [1.75, 1.18, 2.64], "Ge131": [0.39, 2.23, 2.95], "O146": [-0.97, 1.29, 3.53], "Ge87": [-3.48, 1.34, -1.7], "Ge86": [-0.66, 4.15, -1.63], "O185": [-2.72, -1.11, 3.43], "Ge78": [-2.05, 2.76, -3.06], "O147": [1.87, -0.92, 4.5], "O187": [-1.06, -4.54, 3.21], "O137": [0.25, -3.12, 5.09], "Ge129": [1.09, -1.8, 5.81], "Ge117": [0.28, -4.65, 4.32]}, "top, those over 0.1 Å from the start": {"H194": [0.0, 0.0, 0.0], "Ge96": [-1.49, 0.46, -0.36], "Ge89": [0.26, 2.37, -0.26]}, "end, those over 0.1 Å from the start": {"H194": [-0.05, -1.93, 3.4], "Ge96": [-1.48, 0.4, -0.45], "Ge88": [-0.5, -1.57, -1.5], "Ge89": [0.19, 2.26, -0.26], "O156": [0.0, -1.13, 2.8], "O150": [-2.14, 0.15, 1.2], "Ge83": [2.21, 1.26, -1.24], "Ge122": [-1.59, -0.12, 2.79], "Ge126": [1.77, -0.43, 2.98], "H99": [1.25, -2.76, 1.17], "O145": [2.78, -1.03, 1.7], "Ge91": [0.66, -3.24, -0.14], "O141": [1.62, 1.25, 2.67], "Ge131": [0.26, 2.33, 2.95], "O146": [-1.05, 1.32, 3.58], "Ge87": [-3.38, 1.33, -1.65], "O185": [-2.79, -1.12, 3.5], "O147": [2.0, -0.75, 4.66], "O187": [-1.16, -4.44, 3.26], "O137": [0.45, -2.93, 4.68], "Ge117": [0.29, -4.62, 4.21]}}, "run_times": ["r²SCAN relaxation in our DFT code (193 atoms): 119 s on 16 vCPUs (AMD EPYC).", "r²SCAN single point with a search for lower states in our DFT code, 4 runs (193 to 194 atoms): 159 to 469 s each on 16 vCPUs (AMD EPYC, Intel Xeon).", "sketches of the reaction's routes from a model of springs: 3 s on 2 vCPUs (Intel Xeon).", "searches for saddles and their ends with a learned potential, and not DFT (194 atoms): 33 s on one shared H100.", "r²SCAN single point in our DFT code, 3 runs (194 atoms): 83 to 161 s each on 16 vCPUs (Intel Xeon, Intel Xeon 6975P-C).", "r²SCAN relaxation of a reaction's end in our DFT code, 6 runs (194 atoms): 119 to 459 s each on 16 vCPUs (AMD EPYC 9R45, Intel Xeon, Intel Xeon 6975P-C, Intel Xeon Platinum 8259CL).", "r²SCAN elastic band in our DFT code (194 atoms): 766 s on 32 vCPUs (AMD EPYC).", "HSE06 relaxation in our DFT code (193 atoms): 317 s on 32 vCPUs (AMD EPYC).", "HSE06 single point with a search for lower states in our DFT code (193 atoms): 48 s on one H200.", "HSE06 relaxation of a reaction's end in our DFT code, 2 runs (194 atoms): 390 to 415 s each on 32 vCPUs (Intel Xeon).", "HSE06 elastic band in our DFT code (194 atoms): 6,867 s on 32 vCPUs (AMD EPYC 9755).", "HSE06 single point with a search for lower states in our DFT code, 3 runs (194 atoms): 42 to 43 s each on one H100.", "HISS single point with a search for lower states in our DFT code, 3 runs (194 atoms): 57 to 60 s each on one H100.", "HISS single point with a search for lower states in our DFT code (193 atoms): 60 s on one H200.", "r²SCAN displacements of hydrogen in our DFT code, 3 runs (194 atoms): 272 to 456 s each on 16 vCPUs (Intel Xeon)."]}